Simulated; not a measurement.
{"formula": "CoTeO4", "space_group": "P2/m", "property": "refractive index and optical absorption", "method": {"name": "r²SCAN+U+rVV10 by independent particles, moved to HSE06's gap, without excitons, local fields, phonons or spin–orbit coupling", "program": "dft", "known_error": "We have no test on magnets, and in our tests on 54 other crystals with direct gaps over 1.2 eV, it missed the refractive index measured below the gap by 3% on average."}, "notes": ["In a magnet one shift for all transitions is crude, and those within an ion's own shell, which colour many such crystals, are missing. Local fields would lower the index and the absorption most for light polarised perpendicular to its layers. In our tests on four layered semiconductors, that index less the one within the layers was 0.2 to 0.6 too high, so a large birefringence may be half the real one, and a small one many times too small or of the wrong sign. If p, d or f levels of Te form a band edge, spin–orbit coupling mixes them, which can brighten a weak or forbidden transition, though not one that parity forbids, and can shrink the spread between polarisations.", "The onsets share the error of HSE06's gap. In our tests on 44 magnetic insulators of 3d metals, HSE06 missed the measured gap, mostly an edge of absorption, by 0.7 eV on average, and was usually too wide.", "The remaining notes are on the crystal's structure and ground state.", "In our tests on oxides, the gap in r²SCAN with a U missed measured ones by 0.5 eV on average, and was about as often too wide as too narrow.", "r²SCAN+U+rVV10 can choose the wrong magnetic order, or give one to a crystal that really has none."], "caution": "The crystal's structure or ground state is in some doubt; see the notes after the results.", "values": {"refractive_index_at_long_wavelengths": 2.0, "electronic_permittivity": 4.01, "refractive_index_at_589_nm": 2.06, "refractive_index_at_589_nm_by_polarisation": {"nearly perpendicular to the bc plane": 1.88, "along b": 2.13, "at 4° from c": 2.16}, "birefringence_at_long_wavelengths": 0.249, "birefringence_at_589_nm": 0.276, "abbe_number": null, "onset_of_direct_absorption_at_1_per_μm_eV": 3.07, "onset_above_band_gap_eV": 0.79, "onset_of_direct_absorption_at_10_per_μm_eV": 4.34, "direct_absorption_at_589_nm_per_μm": 0, "efficiency_of_an_ideal_solar_cell_0.5_μm_thick_by_direct_absorption_percent": 5.1}, "structure": {"cell": {"a": 4.703, "b": 3.059, "c": 5.464, "beta": 113.61}, "sites": [["Co", "1a", 0, 0, 0], ["Te", "1f", 0, 0.5, 0.5], ["O", "2m", 0.2501, 0, 0.7181], ["O", "2n", 0.197, 0.5, 0.2611]], "relaxed_in": "r²SCAN+U+rVV10 (U = 2.3 eV on Co)", "starting_structure": "a calculated one from the Alexandria database"}, "ground_state": {"method": "r²SCAN+U+rVV10", "program": "dft", "energy_above_hull_meV_per_atom": 154, "magnetic_order": "antiferromagnetic"}, "notes_on_the_results": {"notes": ["Every transition is moved up by 1.04 eV, which makes the least direct gap 2.28 eV, as in HSE06. That is also its band gap.", "The transition across r²SCAN+U+rVV10's least direct gap is forbidden or nearly so: its Kane energy 2|p|²/m is under 0.01 eV. The first transition at that point whose mean Kane energy is 1 eV or more lies 1.55 eV higher.", "Direct absorption that is under 1 per μm, but can still matter in a thick piece, begins at the least direct gap of 2.28 eV.", "Some polarisation reaches 1 per μm at 2.81 eV, and at 3.48 eV all of them do, a spread of 0.68 eV. The first polarisation lies along b and the last nearly perpendicular to the bc plane, 90° apart.", "Up to 9 eV, the mean ε₂, smoothed by 0.1 eV, has peaks of 2.6 at 6.4 eV and 3.9 at 8.6 eV.", "The mean index rises by 0.0522 from 656 to 486 nm, for an Abbe number of 20.3, which doesn't count, since the crystal absorbs at or near those wavelengths.", "Sunlight (AM1.5G) offers 9.3 mA/cm² above the band gap of 2.28 eV, of which a film 500 nm thick on a mirror, with no reflection at its front, absorbs 2.8. With only the radiative loss of a perfect absorber with that gap, a film's efficiency would be 5.1%.", "The remaining notes are on the crystal's structure and ground state.", "The crystal lies 154 meV per atom above another structure of this formula, one from the Materials Project in space group P2_1/c."]}, "run_times": {"this_property": ["HSE06 single point with band energies (12 atoms, 70 k-points, bands at 6 k-points, spin-polarised): 26 s on 16 vCPUs (AMD EPYC).", "r²SCAN+U+rVV10 single point with independent-particle optics (12 atoms, 288 k-points, 101 bands, k·p interpolation between the k-points, spin-polarised): 43 s on 16 vCPUs (AMD EPYC).", "r²SCAN+U+rVV10 single point with independent-particle optics (12 atoms, 288 k-points, 1 k-point for the optics, 26 empty bands, spin-polarised): 30 s on 16 vCPUs (AMD EPYC).", "Together these used 26 vCPU-minutes."]}}